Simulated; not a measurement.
{"property": "capture of carriers at a defect's level", "host": "4H-SiC", "formula": "SiC", "space_group": "P6_3mc", "defect": "Si on a site of C next to an interstitial H", "symbol": "Si_C–H_i", "level": "(+1/0)", "lies_on": "the quasi-cubic site of C", "method": "Every value is calculated by DFT, and not measured, in our plane-wave PAW DFT code. Each is under its method's name: the screened hybrid HSE06; DD-r²SCAN, which is r²SCAN with a share of 1/ε∞ = 0.151 of unscreened exact exchange; the middle-range hybrid HISS; or plain r²SCAN, whose gap is too narrow. The cell has 160 sites, on r²SCAN's lattice, with a shifted 2×2×2 k-mesh and smooth cutoffs centred on 480 eV (HSE06 and HISS) and 510 eV (DD-r²SCAN and r²SCAN). Each charge's start came from a search of many sites, shapes and spins in r²SCAN and HSE06, on an earlier build. HSE06 relaxed those starts. To find two states that a downhill path joins, one charge's structure is then given the other charge and relaxed. Each method relaxed both states at those spins, and followed each along the line through the minima, with closed shells kept unpolarised. Lower electronic states were searched for at both minima's structures, and not at the other points. The points take a looser SCF tolerance than the default, which moved a test's energy by under 0.2 meV. Where the carrier leaves its orbital on the defect, the difference of the two curves is extended as a straight line. Levels have Kumagai and Oba's correction (Phys. Rev. B 89, 195205), and count from that method's own band edges. The ions beyond the cell are added, as a second vibration that a point charge displaces, to the relaxation energies, Huang–Rhys factors, light, barriers and cross-sections. Cross-sections follow Alkauskas, Yan and Van de Walle (Phys. Rev. B 90, 075202), on each method's anharmonic curves. All take HSE06's electron–phonon coupling with the bands within 26 meV of the edge, uncorrected for the cell's charge, and a point charge's Sommerfeld factor at HSE06's harmonic mean mass. That analysis is by our own code. There is no spin–orbit coupling, dispersion term, vibrational entropy or narrowing of the gap by vibrations.", "lab_check": {"result": "This kind missed most of the marks that were set before it was compared with measurements. Only its levels passed. The figures are HSE06's, mostly for Si, Ge and GaN, and no gate oxide or silicon nitride was checked.", "levels": "Passed in HSE06 and DD-r²SCAN, and missed in the other two. 55 of 57 were found, and missed by 0.13 eV on average (10% of the gap), and by up to 0.67. DD-r²SCAN's missed by 0.13, HISS's by 0.18 and r²SCAN's by 0.28. Differences within a host missed by 0.14 eV, which is 90% of their mean size, though those over 0.2 eV had the right sign in 93% of pairs. The only three in oxides (Ga₂O₃ and ZnO) were all about 0.4 eV too shallow (34 to 71% of their depth). HSE06's gaps of GaN and AlN are 8% too narrow, and the other hybrids' 5 to 16% too wide. Oxides' gaps may be further off.", "relaxation_energies": "Missed. 20 were too large by 0.17 eV on average (53% of the measured mean), as an offset and not a factor, and the other hybrids' were larger still. In GaN about 0.07 eV of that comes from how the measured ones are defined. Changes within a host were good to 28%, and those over 0.1 eV had the right sign in 96% of pairs. Ten phonon energies were 37% too low, largely as they leave out the ions beyond the cell.", "light": "Missed. All 16 energies were too low, by 0.45 eV on average (17%; DD-r²SCAN's missed by 12% and HISS's by 11%) and by up to 1.3 in ZnO, though changes over 0.2 eV within a host all had the right sign. Ten widths in GaN were within 11% on average, but their order was unreliable.", "cross_sections": "Missed badly. 30 of 44 got a value. The 16 that release under three times their relaxation energy were off by a median factor of 10, and by up to 10⁵. The other 14 were off by a median factor of about 6,000, and by up to 10¹⁰ or more, nearly all too low, as were all 7 at attractive centres.", "barriers": "Missed. The cross-sections' own had a value for only 11, which missed by 0.02 eV on average, or as much as their size. Of the 16 classical barriers on the curves, 8 were under 0.1 eV, and the rest were 0.12 to 2.3 eV. So a high barrier or a small cross-section here doesn't show that the real capture is slow."}, "known_error": "A random sample, of 69 levels of 25 defects, was repeated in HSE06 in a cell about twice as large, at one k-point. In gaps over 2 eV the levels moved by 0.3% of the gap on average, the relaxation energies by 1.5% of their mean and the barriers by 5% of theirs. In narrower gaps those were 1.3%, 7% and 27%, the last mostly in a few cases. Cross-sections typically moved under twofold, but at worst by over 10⁵ (in Ge). By the later, fuller set of those repeats, about one in nine distances between the minima, and one in seven Huang–Rhys factors, moved by 10% or more. Searching 26 crossings in all coordinates changed their barriers by about 20% of their mean, and lowered 5 by over 0.1 eV. In a small cell, VASP's HSE06 repeated 172 sums of the two relaxation energies to 0.3% of their mean in the wider gaps, and to 0.5% in the narrower. In one more it ended in another electronic state, and was 55% higher. A barrier that rests on an extended curve is rough. Searching 61 defects again, with three times the random moves, found a lower state at 7 of their 183 stable charges (4%).", "definitions": "Q is the mass-weighted distance along the straight line from the higher charge's minimum (x = 0) to the lower's (x = 1). A charge's relaxation energy is its energy at the other's structure above its own minimum. Its phonon energy is from the cell's curvature along Q about that minimum, and its Huang–Rhys factor counts the phonons in its relaxation. A barrier on the curves is the least classical energy at which the two states meet, with the carrier at its band's edge. Tunnelling or a crossing off the line can make a real activation energy far lower, and a repulsive centre's field adds to it. Marcus's is (released − λ)²/4λ, for the mean relaxation energy λ, where the two are within twofold. A capture is inverted if it releases more than the final charge's relaxation energy. Light's energies are vertical ones, between the level and that band's edge. They're given where they lie in the gap and both charges keep the carrier on the defect, and don't show that it glows. A width is at half height, for a Gaussian. It takes one vibration along the line for all those in the cell, and so is narrower than they would give wherever soft and stiff ones both take part. A cross-section is for direct capture by many phonons alone, into one final structure, and is the coefficient over √(3kT/m), with the density-of-states mass. It leaves out capture through excited or hydrogen-like states, other vibrations, Auger capture and light, so a real one can be far larger. The carrier is taken to be in its band, though many oxides trap holes by themselves. A host's atom between the sites, with an empty site beside it, has sometimes just swung aside by about 1 Å, with its bonds whole. A small v is a vacancy.", "notes_with_values_in_HSE06_unless_they_name_another_method": ["Some of these results are doubtful; see the notes after them."], "band_gap_eV": {"HSE06": 3.14, "DD-r²SCAN": 3.5, "HISS": 3.68, "r²SCAN": 2.61}, "level_above_valence_band_eV": {"HSE06": 2.24, "DD-r²SCAN": 2.35, "HISS": 2.58, "r²SCAN": 1.82}, "distance_between_the_minima_u½Å": {"HSE06": 0.95, "DD-r²SCAN": 0.94, "HISS": 1.18, "r²SCAN": 0.91}, "longest_move_of_an_atom_Å": {"HSE06": 0.34, "DD-r²SCAN": 0.34, "HISS": 0.42, "r²SCAN": 0.32}, "part_of_each_relaxation_energy_from_ions_beyond_the_cell_eV": 0.09, "states": [{"charge": 1, "net_spin_μB": 0, "structure_in_HSE06": "One Si lies on a 4-fold site of C, with 1 H at 1.48 Å and 4 Si at 2.16 to 2.26 Å. One H lies between the sites, with 3 Si at 1.48 to 1.80 Å. Those two atoms are 1.48 Å apart.", "relaxation_energy_eV": {"HSE06": 0.74, "DD-r²SCAN": 0.77, "HISS": 0.84, "r²SCAN": 0.68}, "phonon_energy_meV": {"HSE06": 87, "DD-r²SCAN": 89, "HISS": 70, "r²SCAN": 86}, "Huang_Rhys_factor": {"HSE06": 8.2, "DD-r²SCAN": 8.3, "HISS": 12.0, "r²SCAN": 7.6}}, {"charge": 0, "net_spin_μB": 1, "structure_in_HSE06": "One Si lies on a 4-fold site of C, with 1 H at 1.72 Å and 4 Si at 2.16 to 2.17 Å. One H lies between the sites, with 3 Si at 1.72 to 1.83 Å. Those two atoms are 1.72 Å apart.", "relaxation_energy_eV": {"HSE06": 0.55, "DD-r²SCAN": 0.58, "HISS": 0.79, "r²SCAN": 0.51}, "phonon_energy_meV": {"HSE06": 64, "DD-r²SCAN": 66, "HISS": 68, "r²SCAN": 63}, "Huang_Rhys_factor": {"HSE06": 8.0, "DD-r²SCAN": 8.2, "HISS": 11.0, "r²SCAN": 7.3}}], "electron_capture": {"reaction": "Si_C–H_i(+1) + e⁻ → Si_C–H_i(0)", "centre": "attractive", "energy_released_eV": {"HSE06": 0.9, "DD-r²SCAN": 1.16, "HISS": 1.1, "r²SCAN": 0.79}, "barrier_rests_on_an_extended_curve_in": "HSE06, HISS and r²SCAN", "barrier_on_the_curves_eV": {"HSE06": 0.09, "HISS": 0.04, "r²SCAN": 0.06}, "Marcus's_barrier_eV": {"HSE06": 0.03, "DD-r²SCAN": 0.09, "HISS": 0.03, "r²SCAN": 0.02}, "emitted_light_eV": {"HSE06": 0.36, "DD-r²SCAN": 0.58, "HISS": 0.31, "r²SCAN": 0.28}, "absorbed_light_that_frees_the_carrier_eV": {"HSE06": 1.64, "DD-r²SCAN": 1.92, "HISS": 1.95, "r²SCAN": 1.47}, "direct_multiphonon_cross_section_at_300_K_cm²": {"HSE06": 2.2e-14, "DD-r²SCAN": 3.7e-15, "HISS": 5e-14, "r²SCAN": 3e-14}, "its_range_among_the_hybrids_in_decades": 1.1, "in_HSE06": {"coupling_eV_per_u½Å": 0.073, "coupling_taken_at": "Si_C–H_i(0)", "Sommerfeld_factor_at_300_K": 9.5, "coefficient_at_300_K_cm³_per_s": 4.4e-07, "cross_section_cm²": {"150 K": 4.3e-14, "450 K": 1.6e-14}, "its_activation_energy_near_300_K_eV": -0.02}}, "hole_capture": {"reaction": "Si_C–H_i(0) + h⁺ → Si_C–H_i(+1)", "centre": "neutral", "energy_released_eV": {"HSE06": 2.24, "DD-r²SCAN": 2.35, "HISS": 2.58, "r²SCAN": 1.82}, "Marcus's_barrier_eV": {"HSE06": 0.99, "DD-r²SCAN": 1.04, "HISS": 0.95, "r²SCAN": 0.63}, "emitted_light_eV": {"HSE06": 1.5, "DD-r²SCAN": 1.58, "HISS": 1.73, "r²SCAN": 1.13}, "its_width_at_0_K_eV": {"HSE06": 0.58, "DD-r²SCAN": 0.59, "HISS": 0.56, "r²SCAN": 0.56}, "absorbed_light_that_frees_the_carrier_eV": {"HSE06": 2.79, "DD-r²SCAN": 2.93, "HISS": 3.37, "r²SCAN": 2.32}, "doubts_on_the_cross_section": "In HSE06 the capture releases over three times its relaxation energy, where one vibration gives far too little, and other routes usually take over.", "direct_multiphonon_cross_section_at_300_K_cm²": {"HSE06": 1e-19, "DD-r²SCAN": 4.2e-20, "HISS": 1.1e-21, "r²SCAN": 6.6e-18}, "its_range_among_the_hybrids_in_decades": 2.0, "in_HSE06": {"coupling_eV_per_u½Å": 0.06, "coupling_taken_at": "Si_C–H_i(+1)", "Sommerfeld_factor_at_300_K": 1.0, "coefficient_at_300_K_cm³_per_s": 9.3e-13, "cross_section_cm²": {"150 K": 6.4e-20, "450 K": 2.9e-19}, "its_activation_energy_near_300_K_eV": 0.05}}, "agreement_between_methods": {"the_level_lies": {"in the gap's upper half": "HSE06, DD-r²SCAN, HISS and r²SCAN"}, "the_lower_barrier_on_the_curves_is": {"the electron's": "HSE06, DD-r²SCAN, HISS and r²SCAN"}, "the_electron's_capture_is": {"inverted": "HSE06, DD-r²SCAN, HISS and r²SCAN"}, "the_hole's_capture_is": {"inverted": "HSE06, DD-r²SCAN, HISS and r²SCAN"}, "range_of_λ_among_the_hybrids_as_percent_of_its_mean": 24}, "atoms_in_HSE06": {"orbital_that_takes_the_carrier": "By Löwdin's projections at x = 0.5 and one k-point, which can make like atoms differ, it has 22% on H1 (mostly s), 14% on Si1 (mostly p), 8% on Si2 (mostly p) and 7% on Si3 (mostly p), and 5% on the half of the atoms that is furthest from the defect.", "bonds_and_near_distances_that_change_most_Å_from_+1_to_0": ["Si1–H1 1.481 → 1.718", "Si2–Si1 2.255 → 2.172", "Si3–Si1 2.251 → 2.172", "Si6–C7 1.875 → 1.905", "Si7–C5 1.876 → 1.854", "Si4–C6 1.840 → 1.861"], "columns": "atom | place at x = 0, in Å from the defect's middle | move to x = 1, in Å | moments at x = 0 and 1, in μB", "nearest_atoms": ["H1 | 0.52 0.30 0.44 | 0.26 0.14 0.17 | 0.00 0.13", "Si1 | -0.52 -0.30 -0.44 | 0.07 0.04 0.07 | 0.00 0.16", "Si2 | -0.46 1.80 0.37 | 0.01 -0.02 -0.01 | 0.00 0.09", "Si3 | 1.33 -1.30 0.37 | -0.01 0.01 -0.01 | 0.00 0.09", "Si4 | -0.41 -0.24 -2.60 | -0.03 -0.02 0.07 | 0.00 0.04", "Si5 | -2.23 -1.29 0.43 | 0.03 0.02 -0.05 | 0.00 0.05", "C1 | 1.12 2.47 -0.35 | 0.00 0.03 -0.01 | 0.00 0.02", "C2 | 2.70 -0.27 -0.35 | 0.02 -0.01 -0.01 | 0.00 0.02", "C3 | -0.46 1.55 2.23 | -0.01 0.01 0.01 | 0.00 0.01", "C4 | 1.12 -1.18 2.23 | 0.01 -0.01 0.01 | 0.00 0.01", "Si6 | 2.64 1.52 0.29 | -0.04 -0.03 0.00 | 0.00 0.05", "C5 | -2.03 2.45 -0.36 | -0.01 0.02 0.01 | 0.00 0.03", "C6 | 1.16 0.67 -2.94 | -0.02 -0.01 0.01 | 0.00 0.00", "C7 | 4.17 2.41 -0.35 | -0.01 -0.01 0.01 | 0.00 0.01", "Si7 | -2.01 4.21 0.28 | 0.00 0.00 0.00 | 0.00 0.01"]}, "curves_in_HSE06": {"columns": "x | Q in u½Å | the cell's energy in eV above its own minimum, of Si_C–H_i(+1) | of Si_C–H_i(0). Brackets mark a point that the curve leaves out, as one charge's electrons are changing their state there or before it, and a dash one that wasn't obtained.", "points": ["-1.49 | -1.41 | 2.646 | –", "-1.15 | -1.09 | 1.439 | –", "-0.80 | -0.76 | 0.636 | (1.551)", "-0.44 | -0.41 | 0.170 | (0.978)", "0.00 | 0.00 | 0.000 | 0.460", "0.25 | 0.24 | 0.047 | 0.255", "0.50 | 0.47 | 0.180 | 0.112", "0.75 | 0.71 | 0.383 | 0.028", "1.00 | 0.95 | 0.647 | 0.000", "1.56 | 1.48 | 1.413 | 0.135", "2.19 | 2.08 | 2.461 | 0.596", "2.83 | 2.68 | 3.656 | 1.404", "3.48 | 3.30 | (5.025) | 2.628"]}, "host_crystal": {"primitive_cell_Å": ["3.0779 0.0000 0.0000", "-1.5390 2.6655 0.0000", "0.0000 0.0000 10.0772"], "supercell_matrix": [[0, 4, 0], [2, -1, -1], [-5, -2, 0]], "nearest_image_Å": 12.3, "means_over_directions_in_r²SCAN": {"optical_permittivity": 6.64, "static_permittivity": 10.0, "mean_longitudinal_optical_phonon_meV": 121}, "masses_of_one_band_and_valley_in_HSE06": {"electron": {"density_of_states": 0.35, "harmonic_mean": 0.34}, "hole": {"density_of_states": 1.6, "harmonic_mean": 0.68}}}, "notes_on_the_results": {"notes_with_values_in_HSE06_unless_they_name_another_method": ["This Si_C–H_i(0) lies 0.12 eV above the lowest that was found at that charge, which lies on the hexagonal site of C. The level between the two charges' lowest states, which needs a change of site, is at 2.11 eV from the valence band's edge.", "Si_C–H_i(0) is never the lowest charge (a negative U), by at least 0.26 eV: +1 and -1 are equal at 1.85 eV from the valence band's edge, though their lowest states and its own aren't all on one kind of site."]}, "run_times": ["HSE06 relaxation and search for lower electronic states in our DFT code, 4 runs (161 atoms): 23 to 36 s each on one H100.", "HSE06 in our DFT code: both charges' relaxations, the points of both curves, and the searches for lower electronic states (161 atoms): 181 s on one H100.", "HSE06 relaxation of the perfect supercell, and band edges in the primitive cell, in our DFT code (160 atoms): 14 s on one H200.", "HSE06 electron–phonon couplings with the band edges in our DFT code (161 atoms): 154 s on one H100.", "DD-r²SCAN in our DFT code: both charges' relaxations, the points of both curves, and the searches for lower electronic states (161 atoms): 244 s on one H100.", "DD-r²SCAN relaxation of the perfect supercell, and band edges in the primitive cell, in our DFT code (160 atoms): 15 s on one H200.", "HISS in our DFT code: both charges' relaxations, the points of both curves, and the searches for lower electronic states (161 atoms): 227 s on one H100.", "HISS relaxation of the perfect supercell, and band edges in the primitive cell, in our DFT code (160 atoms): 38 s on one H200.", "r²SCAN in our DFT code: both charges' relaxations, the points of both curves, and the searches for lower electronic states (161 atoms): 1,136 s on 32 vCPUs (AMD EPYC 9755).", "r²SCAN relaxation of the perfect supercell, and band edges in the primitive cell, in our DFT code (160 atoms): 17 s on 32 vCPUs (AMD EPYC)."]}